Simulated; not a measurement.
{"formula": "Hf3Ti2Zn3", "space_group": "Immm", "property": "magnetic ground state among collinear orders", "method": {"name": "r²SCAN", "program": "dft", "known_error": "On metals with no moment on V to Ni or in an f shell in our tests, it told rightly whether a magnet has a net moment or is an antiferromagnet in 4 of 7, gave moments to 7 of 18 that have no magnetic order, and made weak magnets' moments several times too large. Its competing phases and elements may have used any of our builds. Put on one zero, their energies agreed within 0.13 meV per atom in nine of ten, but about one magnetic run in fifty ended in another state."}, "notes": ["The moments are spins alone, and a site's is that within a sphere whose radius is about 0.4 of its atom's shortest bond.", "A label such as Hf1 counts that element's sites, in the structure's order.", "The values with spin–orbit coupling rest on a further run, with no atom moved and the spins started along c. All the others leave it out.", "The polarisation is averaged over about 0.1 eV.", "r²SCAN can give a metal moments that are too large, or that the real one lacks, and can choose the wrong order."], "caution": "Some of these results are doubtful; see the notes after them.", "values": {"magnetic_order": "ferromagnetic", "kind_of_order_is_decided_in_this_method": false, "net_moment_μB_per_formula_unit": 1.39, "magnetisation_T": 0.11, "site_moments_μB": {"Hf1": -0.07, "Ti": 0.57}, "spin_polarisation_at_fermi_level_percent": 0, "with_spin_orbit": {"sizes_of_spin_moments_μB": {"Ti": 0.55}, "net_spin_moment_μB_per_formula_unit": 1.33}, "without_it_on_the_same_k_points": {"sizes_of_spin_moments_μB": {"Ti": 0.56}, "net_spin_moment_μB_per_formula_unit": 1.34}, "list_of_orders": [{"order": "parallel spins", "energy_meV_per_magnetic_atom": 0}, {"order": "spins opposed in none of the Ti–Ti pairs at 2.83 Å and all at 9.14 Å", "energy_meV_per_magnetic_atom": 0.5}, {"order": "spins opposed in 1/4 of the Ti–Ti pairs at 2.83 Å and none at 9.14 Å", "energy_meV_per_magnetic_atom": 7.1}, {"order": "spins opposed in half of the Ti–Ti pairs at 2.83 Å and none at 9.14 Å", "energy_meV_per_magnetic_atom": 11.9}]}, "structure": {"cell": {"a": 3.287, "b": 4.586, "c": 18.828}, "sites": [["Hf", "2a", 0, 0, 0], ["Hf", "4j", 0.5, 0, 0.3747], ["Ti", "4i", 0, 0, 0.2427], ["Zn", "2c", 0.5, 0.5, 0], ["Zn", "4j", 0.5, 0, 0.1266]], "relaxed_in": "r²SCAN", "starting_structure": "a calculated one from the Alexandria database"}, "ground_state": {"method": "r²SCAN", "program": "dft", "energy_above_hull_meV_per_atom": 42}, "notes_on_the_results": {"notes": ["By their coarse meshes of k-points, the list's energies can be several meV off.", "The magnetic order is undecided, since the lowest states are too close to rank with confidence. One of them has opposed spins and no net moment, and the values are for another.", "This is the lowest state found from 13 collinear starts. The list's distances and energies, per Ti, are from rougher runs with fewer k-points, on the structure relaxed from parallel spins. With the full k-points, and relaxed only where that promised a gain, the best other state lies 1.3 meV per Ti higher. The list leaves out further states, from +12.0 up."]}}